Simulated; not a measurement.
{"formula": "RbSnI2Br", "space_group": "P2_1/m", "property": "electric field gradients and quadrupole couplings", "method": {"name": "r²SCAN+rVV10", "program": "dft", "known_error": "In our tests on 74 crystals, 83 quadrupole couplings of various elements lay typically 10% from the measured ones, and within 25% four times in five, though small ones can be far off."}, "notes": ["The gradients are for atoms at rest. Vzz is the tensor's principal value of largest size. A coupling is the size of eQVzz/h, for the isotope's tabulated quadrupole moment Q (Stone, IAEA, INDC(NDS)-0833, 2021).", "Spin–orbit coupling is left out, which can move the gradients at and beside Sn and I. In our tests it moved some heavy elements' by next to nothing, and Bi's in Bi₂Se₃ by over half.", "The remaining notes are on the crystal's structure and ground state.", "The gap of a halide in r²SCAN+rVV10 is typically 25 to 35% too narrow, by our tests."], "caution": "The crystal's structure or ground state is in some doubt; see the notes after the results.", "structure": {"cell": {"a": 6.182, "b": 8.569, "c": 8.426, "beta": 107.37}, "sites": [["Rb", "2e", 0.1837, 0.25, 0.3251], ["Sn", "2e", 0.4669, 0.25, 0.9456], ["I", "4f", 0.3239, 0.5057, 0.6975], ["Br", "2e", 0.8816, 0.25, 0.9119]], "relaxed_in": "r²SCAN+rVV10", "starting_structure": "a calculated one, made by putting other elements into a structure from the Materials Project or the Crystallography Open Database and relaxing it with the learned potential PET-OMat"}, "values": {"sites": {"Rb": {"Vzz_1e21_V_per_m2": -1.45, "asymmetry": 0.04, "isotope": "87Rb", "quadrupole_coupling_size_MHz": 4.69, "highest_NQR_line_MHz": 2.34}, "Sn": {"Vzz_1e21_V_per_m2": -9.77, "asymmetry": 0.1}, "I": {"Vzz_1e21_V_per_m2": 28.3, "asymmetry": 0.55, "isotope": "127I", "quadrupole_coupling_size_MHz": 471, "highest_NQR_line_MHz": 134}, "Br": {"Vzz_1e21_V_per_m2": 30.1, "asymmetry": 0.06, "Vzz_axis": "towards a neighbouring Sn", "isotope": "79Br", "quadrupole_coupling_size_MHz": 225, "highest_NQR_line_MHz": 112}}}, "ground_state": {"method": "r²SCAN+rVV10", "program": "dft", "energy_above_hull_meV_per_atom": 47, "magnetic_order": "none"}, "notes_on_the_results": {"notes": ["By Löwdin's projections, Br's p orbital along the axis of Vzz holds 1.60 electrons, and the two across it 1.93 each on average. These counts move charge from anions to cations, so they compare only between sites with like neighbours, and to about 0.03 electron. In our tests such counts followed large changes of a gradient, but not always those of about 10%.", "The remaining notes are on the crystal's structure and ground state.", "The crystal's relaxation moved far from the starting structure."]}, "run_times": {"this_property": ["r²SCAN+rVV10 single point with electric field gradients (10 atoms, 108 k-points): 7 s on 16 vCPUs (AMD EPYC).", "r²SCAN+rVV10 single point (10 atoms, 108 k-points): 17 s on 16 vCPUs (Intel Xeon).", "Together these used 6.4 vCPU-minutes."]}}